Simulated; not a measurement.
{"formula": "AuInS", "space_group": "P2_1/c", "property": "electric field gradients and quadrupole couplings", "method": {"name": "r²SCAN", "program": "dft", "known_error": "These runs use's own PAW data, which differ from the ground state's."}, "notes": ["The gradients are for atoms at rest. Vzz is the tensor's principal value of largest size. A coupling is the size of eQVzz/h, for the isotope's tabulated quadrupole moment Q (Stone, IAEA, INDC(NDS)-0833, 2021).", "Spin–orbit coupling is left out, which can move the gradients at and beside Au and In. In our tests it moved some heavy elements' by next to nothing, and Bi's in Bi₂Se₃ by over half.", "The remaining notes are on the crystal's structure and ground state.", "The gap in r²SCAN is typically 20 to 30% too narrow, by our tests."], "caution": "Some of these results are doubtful; see the notes after them.", "structure": {"cell": {"a": 6.608, "b": 6.419, "c": 7.206, "beta": 114.58}, "sites": [["Au", "4e", 0.2342, 0.2417, 0.2561], ["In", "4e", 0.3674, 0.6139, 0.1963], ["S", "4e", 0.1397, 0.6263, 0.8017]], "relaxed_in": "r²SCAN", "starting_structure": "a calculated one from the Alexandria database"}, "values": {"sites": {"Au": {"Vzz_1e21_V_per_m2": 35.0, "asymmetry": 0.37, "Vzz_axis": "at 89° to its shortest bond (to S)", "isotope": "197Au", "quadrupole_coupling_size_MHz": 463, "highest_NQR_line_MHz": 237}, "In": {"Vzz_1e21_V_per_m2": -16.6, "asymmetry": 0.58, "isotope": "115In", "quadrupole_coupling_size_MHz": 311, "highest_NQR_line_MHz": 50.4}, "S": {"Vzz_1e21_V_per_m2": -3.72, "asymmetry": 0.81, "isotope": "33S", "quadrupole_coupling_size_MHz": 6.25, "highest_NQR_line_MHz": 3.45}}}, "ground_state": {"method": "r²SCAN", "program": "dft", "energy_above_hull_meV_per_atom": 42, "magnetic_order": "none"}, "notes_on_the_results": {"notes": ["By Löwdin's projections in the DFT code, Au's d orbitals hold 9.62 electrons, and dxy + dx²−y² − (dxz + dyz)/2 − dz² is −0.21, with z along the axis of Vzz. These counts move charge from anions to cations, so they compare only between sites with like neighbours, and to about 0.03 electron. A positive imbalance makes Vzz more positive, but uneven p orbitals, which aren't counted, often outweigh it.", "The gradient at Au is less sure than the known error says. Those of linear gold(I) were 11 to 38% too small, and those of square-planar gold(III) up to 1.9 mm/s off, most of all where the measured one is near zero.", "Where the asymmetry is near 1, Vzz's sign and axis say little."]}, "run_times": {"this_property": ["r²SCAN single point with electric field gradients (12 atoms, 150 k-points): 38 s on 4 vCPUs (Intel Xeon).", "r²SCAN single point (12 atoms, 150 k-points): 29 s on 4 vCPUs (AMD EPYC).", "Together these used 4.5 vCPU-minutes."]}}